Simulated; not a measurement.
{"formula": "Mo2Se3S", "space_group": "P3m1", "property": "point defect", "of": {"defect": "interstitial H"}, "method": {"name": "DD-RSH-CAM supercell at one k-point, with the atoms held where r²SCAN+rVV10 left them after a search in PBEsol, and corrected for its size", "program": "VASP 6.6.1, with our DFT code for the band gap and the permittivities, and pydefect 0.10.1 for the correction", "known_error": "Hydrogen's levels were 0.13 eV from measured ones on average in eight semiconductors."}, "notes": ["Charges from +1 to −1 were calculated, in a supercell of 54 atoms whose images lie 9.8 Å apart. There, at one mean-value k-point, away from Γ, VASP relaxed 13 defect structures with PBEsol, and then, with r²SCAN+rVV10, the best at each charge that the defect held. A relaxation stops, often at its first step in the second functional, once it is predicted to gain under 4 meV more in the first or 8 meV in the second, and that gain is counted. One that runs out of steps may have up to 50 meV left. The size correction (after Kumagai and Oba) uses a static permittivity of 6.6 to 16.1 by axis.", "VASP then ran DD-RSH-CAM on four of the defect's structures and on the perfect cell, with the atoms held. Those are the states that were stable in r²SCAN or might become so, and the hybrid hasn't tested any other charge. The valence-band top is the perfect cell's highest level, moved by r²SCAN's step from its k-point to the true top, and the gap of 1.2 eV is DD-RSH-CAM's by our DFT code. DD-RSH-CAM's share of exact exchange falls from 100% at short range to 8% at long range, which is the inverse of the crystal's electronic permittivity, and is half way between at 0.4 Å. Where a band edge is made of d levels whose shell isn't full, DD-RSH-CAM's gap can be far too wide: by 1 to 3 eV in the monoxides from MnO to NiO (Liu et al., 2020, J. Phys.: Condens. Matter 32, 015502). In our tests it is 0.7 eV too wide in TiO₂, whose shell is empty, and in LiCoO₂, whose cobalt has no moment, it is 6.5 eV where HSE06 gives 4.2.", "Only its likeliest places were calculated, so a lower one may have been missed. Only the nearest neighbours are listed, so longer bonds may be left out."], "caution": "The crystal's structure or ground state is in some doubt; see the notes after the results.", "structure": {"cell": {"a": 3.271, "c": 12.923}, "sites": [["Mo", "1a", 0, 0, 0], ["Mo", "1b", "1/3", "2/3", 0.4902], ["Se", "1a", 0, 0, 0.361], ["Se", "1a", 0, 0, 0.6193], ["Se", "1b", "1/3", "2/3", 0.8699], ["S", "1b", "1/3", "2/3", 0.117]], "relaxed_in": "r²SCAN+rVV10", "starting_structure": "a calculated one from the Open Quantum Materials Database"}, "values": {"host_band_gap_eV": 1.23, "stable_charges": [1, 0], "transition_levels": [{"charges": "+1/0", "above_valence_band_eV": 0.94, "below_conduction_band_eV": 0.29}]}, "ground_state": {"method": "r²SCAN+rVV10", "program": "our DFT code", "energy_above_hull_meV_per_atom": 7, "magnetic_order": "none"}, "notes_on_the_results": {"notes": ["As the Fermi level rises through the gap, the defect's charge goes from +1 to 0. (+1/0) lies 0.94 eV above the valence-band top and 0.29 eV below the conduction-band bottom. No negative state was found to be stable in the gap (though the crossing (0/−1) lies only 0.15 eV inside the conduction band).", "Counting from the valence-band top, the study from r²SCAN+rVV10's energies, in HSE06's gap of 1.2 eV, has (+1/−1) at 1.05 eV. That puts (+1/−1) 0.16 eV below HSE06's conduction-band bottom.", "At a charge of +1, it has 1 S at 1.35 Å. At a charge of 0, with one unpaired electron and 73% of the atoms' spin on three Mo, it has 1 S at 1.38 Å.", "The remaining notes are on the crystal's structure and ground state.", "At its size, the gap in r²SCAN+rVV10 is typically 20 to 40% too narrow, by our tests, and can be under half the real one."]}, "run_times": {"this_property": ["Our DFT code, r²SCAN DFPT permittivity and Born charges with their ground state (6 atoms, 225 k-points, 225-point k-mesh for the density and further k-points of its own for the field's response): 12 s on 16 vCPUs (AMD EPYC).", "Our DFT code, RPA@r²SCAN dielectric matrix at one q-point with its ground state (6 atoms, 9 k-points, 1,075 empty bands, 150 eV screening cutoff): 21 s on 16 vCPUs (AMD EPYC).", "Our DFT code, DD-RSH-CAM single point, 2 runs (6 atoms, 144 k-points): 37 to 49 s each on 16 vCPUs (AMD EPYC).", "Our DFT code, DD-RSH-CAM's screened stand-in single point with band energies (6 atoms, 144 k-points, bands at 2 k-points): 52 s on 16 vCPUs (AMD EPYC).", "Our DFT code, r²SCAN single point, 2 runs (6 atoms): 4 s (98 k-points) and 7 s (432 k-points) on 4 vCPUs (AMD EPYC).", "Our DFT code, r²SCAN single point with band energies, 3 runs (6 atoms, 225 k-points): from 5 s (bands at 12 k-points) to 13 s (bands at 123 k-points) on 4 vCPUs (AMD EPYC), summing to 27 s.", "Our DFT code, HSE06 single point with band energies (6 atoms, 144 k-points, bands at 2 k-points): 42 s on 16 vCPUs (AMD EPYC).", "Our DFT code, HSE06 single point (6 atoms, 144 k-points): 31 s on 16 vCPUs (AMD EPYC).", "Our DFT code, r²SCAN DFPT Γ-point phonons, permittivity and Born charges with their ground state (6 atoms, 225 k-points, 225-point k-mesh for the density and further k-points of its own for the field's response): 28 s on 16 vCPUs (AMD EPYC).", "pydefect, finite-size charge corrections, 20 runs: 2 to 4 s each on 4 vCPUs (AMD EPYC), summing to 55 s.", "Its runs, timed or not, include those on the perfect crystal, and the semilocal search for the defect's structures."]}}